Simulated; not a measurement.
{"formula": "Mg4Ga5Sn", "space_group": "P4/mmm", "property": "Bader charges", "method": {"name": "r²SCAN, with Bader's analysis of the density", "program": "our DFT code", "known_error": "In our tests on over 100 crystals, our DFT code's and VASP's mean charges of an element differed by 0.01 e in the median, and by about 0.3 e at most, in perchlorates, where our DFT code's match a calculation with all the electrons."}, "notes": ["Sites are numbered by element in the order of the structure's list, and are given only where an element's atoms differ by 0.05 e or more.", "A Bader charge is not an oxidation state: in a salt it's usually smaller, and in an alloy it also counts how the atoms share the space.", "Our own script averages the atoms' charges, and gives any maximum of the density on a bond between two like atoms of a non-metal or metalloid to those atoms.", "Electrons between the atoms, as in an electride, count as an atom's unless the density has a maximum there.", "The values leave out spin–orbit coupling."], "caution": "The crystal's structure or ground state is in some doubt; see the notes after the results.", "values": {"mean_charges_e": {"Mg": 1.52, "Ga": -1.23, "Sn": 0.06}, "charges_of_unlike_sites_e": {"Ga1": -1.53, "Ga2": -1.57, "Ga3": -0.73}, "mean_basin_volumes_Å3": {"Mg": 6.8, "Ga": 28.7, "Sn": 23.9}}, "structure": {"cell": {"a": 3.116, "c": 20.044}, "sites": [["Mg", "2g", 0, 0, 0.0966], ["Mg", "2g", 0, 0, 0.2885], ["Ga", "1c", 0.5, 0.5, 0], ["Ga", "2h", 0.5, 0.5, 0.193], ["Ga", "2h", 0.5, 0.5, 0.387], ["Sn", "1b", 0, 0, 0.5]], "relaxed_in": "r²SCAN", "starting_structure": "a calculated one from the Alexandria database"}, "ground_state": {"method": "r²SCAN", "program": "our DFT code", "energy_above_hull_meV_per_atom": 132, "magnetic_order": "none"}, "notes_on_the_results": {"notes": ["The remaining notes are on the crystal's structure and ground state.", "The crystal's relaxation moved far from the starting structure."]}, "run_times": {"this_property": ["Our DFT code, r²SCAN single point with Bader charges (10 atoms, 400 k-points): 23 s on 4 vCPUs (AMD EPYC)."]}}